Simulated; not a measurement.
{"formula": "K2SrNp2O7", "space_group": "I4/mmm", "property": "Bader charges", "method": {"name": "r²SCAN+U (U = 1 eV on Np), with Bader's analysis of the density", "program": "our DFT code", "known_error": "In our tests on over 100 crystals, our DFT code's and VASP's mean charges of an element differed by 0.01 e in the median, and by about 0.3 e at most, in perchlorates, where our DFT code's match a calculation with all the electrons."}, "notes": ["Sites are numbered by element in the order of the structure's list, and are given only where an element's atoms differ by 0.05 e or more.", "A Bader charge is not an oxidation state: in a salt it's usually smaller, and in an alloy it also counts how the atoms share the space.", "Our own script averages the atoms' charges, and gives any maximum of the density on a bond between two like atoms of a non-metal or metalloid to those atoms.", "The values leave out spin–orbit coupling.", "The remaining notes are on the crystal's structure and ground state.", "The ground state's moments on neptunium are the spins alone, without the orbital moments that spin–orbit coupling brings. The real moments on neptunium, and their order, may be quite different, or they may vanish.", "With spin–orbit coupling a gap in r²SCAN+U is usually too narrow, so it needn't be nearer the real one than the gap without.", "r²SCAN+U can choose the wrong magnetic order, or give one to a crystal that really has none."], "caution": "The crystal's structure or ground state is in some doubt; see the notes after the results.", "structure": {"cell": {"a": 4.344, "c": 21.713}, "sites": [["K", "4e", 0, 0, 0.1906], ["Sr", "2a", 0, 0, 0], ["Np", "4e", 0, 0, 0.4025], ["O", "2b", 0, 0, 0.5], ["O", "4e", 0, 0, 0.3122], ["O", "8g", 0, 0.5, 0.0854]], "relaxed_in": "r²SCAN+U (U = 1 eV on Np)", "starting_structure": "a calculated one from the Alexandria database"}, "values": {"mean_charges_e": {"K": 0.86, "Sr": 1.66, "Np": 2.66, "O": -1.24}, "charges_of_unlike_sites_e": {"O1": -1.19, "O2": -1.18, "O3": -1.29}, "mean_basin_volumes_Å3": {"K": 20.9, "Sr": 17.6, "Np": 15.0, "O": 16.3}}, "ground_state": {"method": "r²SCAN+U", "program": "our DFT code", "energy_above_hull_meV_per_atom": 48, "magnetic_order": "antiferromagnetic"}, "notes_on_the_results": {"notes": ["The remaining notes are on the crystal's structure and ground state.", "An order of the f orbitals strains the crystal by up to 0.3% and shifts atoms by up to 0.06 Å, which is averaged out in the structure that is given."]}, "run_times": {"this_property": ["Our DFT code, r²SCAN+U single point with Bader charges (12 atoms, 200 k-points, spin-polarised): 2.1 min on 16 vCPUs (Intel Xeon)."]}}